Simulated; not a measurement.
{"formula": "C", "space_group": "P6_3/mmc", "property": "relaxed structure and ground state", "method": {"name": "SCAN", "program": "VASP 6.6.1", "in_general": "The crystal is relaxed with density functional theory in VASP, a plane-wave PAW code, using SCAN, a meta-GGA functional, with spin. DFT starts from a learned potential's guess (PET-MAD or PET-OMat) where that lies near the starting structure, and from the starting structure too where the guess goes far. A few collinear magnetic orders are tried wherever a moment survives, and the relaxation keeps the starting symmetry unless such an order lowers it. All this is at 0 K, for perfectly ordered crystals, without zero-point energy, spin–orbit coupling, a Hubbard U or long-range dispersion forces. VASP gives the energies, forces and stresses, and our own optimiser moves the atoms and the cell, with the stress corrected for the finite cutoff."}, "values": {"volume_Å3_per_atom": 9.06, "density_g_per_cm3": 2.2, "formation_energy_eV_per_atom": 0.0, "band_gap_eV": 0.0, "magnetic_order": "none"}, "structure": {"cell": {"a": 2.452, "c": 6.958}, "sites": [["C", "2b", 0, 0, 0.25], ["C", "2c", "1/3", "2/3", 0.25]], "relaxed_in": "SCAN", "starting_structure": "a measured one from the Crystallography Open Database", "before_relaxation": {"space_group": "P6_3/mmc", "cell": {"a": 2.464, "c": 6.711}, "sites": [["C", "2b", 0, 0, 0.25], ["C", "2c", "1/3", "2/3", 0.25]]}}, "measured": ["Measured at an unlisted temperature: a = 2.464 Å and c = 6.711 Å (Trucano and Chen, Nature, 1975; COD 9011577). The relaxed volume is 2.7% larger."], "notes_on_the_results": {"notes": ["Relaxed C: space group P6_3/mmc, 4 atoms in the primitive cell, 9.06 Å³ per atom, 2.20 g/cm³", "Neighbours: C1 has 3 C at 1.42 Å. C2 has 3 C at 1.42 Å.", "The strongest bonds, judged by their lengths, form layers, and the shortest contact between those is C–C at 3.48 Å.", "DFT ends in this structure both from the starting structure and from a learned potential's guess.", "Formation energy: 0.000 eV per atom, from graphite (space group P6_3/mmc).", "Magnetism: no moments survive from a start with parallel spins.", "Band gap (SCAN): none, or under 0.05 eV, as the valence and conduction bands touch or nearly do. The density of states at the Fermi level, averaged over about 0.1 eV, is under 0.02 per eV per atom."]}, "run_times": {"this_calculation": ["VASP, SCAN single point, 2 runs (4 atoms, 192 k-points, spin-polarised, light settings): 21 to 33 s each on 4 vCPUs.", "The learned potential PET-OMat, finite-difference Hessian to precondition DFT's relaxation, 5 runs (4 atoms): 9 to 10 s each on 4 vCPUs, summing to 48 s.", "VASP, SCAN relaxation, 5 runs (4 atoms): from 32 s (192 k-points, 3 steps) to 2.6 min (3,872 k-points, 3 steps) on 4 vCPUs, summing to 6.0 min.", "VASP, SCAN single point with band energies (4 atoms, 845 k-points, bands at 1,001 k-points): 3.7 min on 4 vCPUs (AMD EPYC).", "Together these used 46 vCPU-minutes."]}}